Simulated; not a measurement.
{"series": "Core levels after a step on bare W(110): MCl₄ dissociates at its bond to Cl", "what_changes": "the central atom M", "about": "These values are gathered from the members' own records, and the series may have further members that aren't given here. A pair of members is compared in the methods that have both. The methods disagree on it if two put it in opposite orders, each by more than any stated margin, and it's otherwise too close to tell if one is within that margin. Signs are counted likewise. A percentage is null where the mean size is within the margin. Agreement between methods doesn't show that they're right.", "quantities": [{"quantity": "Cl 2p3/2 binding energy from the Fermi level, in eV", "methods_and_checks": ["Plane-wave PAW DFT in VASP 6.6.1, as the difference of total energies with and without a core hole, corrected on a surface for the hole's periodic images. Each functional takes the same structure, which r²SCAN+rVV10 in our DFT code relaxed, mostly from a learned potential's proposal. Each element's binding energies are tied to one measured line, so the functionals' agreement on their size shows little, and it's their changes between members that test them. The runs have a frozen core, and on our test molecules r²SCAN's 2p shifts of Al, Si, P and S were on average 6 to 7% larger than all-electron PySCF's, by up to 0.6 eV, and some metals' were off by as large a share or more. A small shift whose initial- and final-state parts nearly cancel can be off by a larger one. A member with unlike atoms of an element gives the sort that its note names. Unless the quantity names an element, that atom can be of another element from one member to the next, as the one that binds comes first. Outside metals each face has its own zero, its vacuum level, so a change of binding energy between faces includes that of their potentials, and spectra wouldn't show it as it stands. Members can differ in their site and coverage, and their own records have the known errors."], "members": [{"member": "Hf", "note": "2p3/2 of Cl, bonded to 3 W of the surface; its sort is unchecked against measurements", "r²SCAN": 199.61, "RPBE": 199.65, "PBEsol": 199.69}, {"member": "Si", "note": "2p3/2 of Cl, bonded to 3 W of the surface; its own record has a doubt; its sort is unchecked against measurements", "r²SCAN": 199.53, "RPBE": 199.58, "PBEsol": 199.61}, {"member": "Ti", "note": "2p3/2 of Cl, bonded to 3 W of the surface; its own record has a doubt; its sort is unchecked against measurements", "r²SCAN": 199.57, "RPBE": 199.62, "PBEsol": 199.65}], "agreement": {"margin": 0.1, "all methods": {"on_each_member's_sign": {"agree": 3, "disagree": 0}, "on_each_pair's_order": {"agree": 0, "disagree": 0, "too_close_to_tell": 3}}, "RPBE against r²SCAN": {"on_each_member's_sign": {"agree": 3, "disagree": 0}, "on_each_pair's_order": {"agree": 0, "disagree": 0, "too_close_to_tell": 3}, "mean_difference": 0.0467, "mean_absolute_difference_as_percent_of_the_mean_size": 0.0, "mean_absolute_difference_in_changes_between_members_as_percent_of_their_mean_size": null}, "PBEsol against r²SCAN": {"on_each_member's_sign": {"agree": 3, "disagree": 0}, "on_each_pair's_order": {"agree": 0, "disagree": 0, "too_close_to_tell": 3}, "mean_difference": 0.08, "mean_absolute_difference_as_percent_of_the_mean_size": 0.0, "mean_absolute_difference_in_changes_between_members_as_percent_of_their_mean_size": null}}}, {"quantity": "shift from the substrate's own line, of a surface atom that the species has changed, in eV", "methods_and_checks": ["Plane-wave PAW DFT in VASP 6.6.1, as the difference of total energies with and without a core hole, corrected on a surface for the hole's periodic images. Each functional takes the same structure, which r²SCAN+rVV10 in our DFT code relaxed, mostly from a learned potential's proposal. Each element's binding energies are tied to one measured line, so the functionals' agreement on their size shows little, and it's their changes between members that test them. The runs have a frozen core, and on our test molecules r²SCAN's 2p shifts of Al, Si, P and S were on average 6 to 7% larger than all-electron PySCF's, by up to 0.6 eV, and some metals' were off by as large a share or more. A small shift whose initial- and final-state parts nearly cancel can be off by a larger one. A member with unlike atoms of an element gives the sort that its note names. Unless the quantity names an element, that atom can be of another element from one member to the next, as the one that binds comes first. Outside metals each face has its own zero, its vacuum level, so a change of binding energy between faces includes that of their potentials, and spectra wouldn't show it as it stands. Members can differ in their site and coverage, and their own records have the known errors."], "members": [{"member": "Hf", "note": "4f7/2 of surface W bonded to 10 W, and to Cl and Hf of the species; its sort is unchecked against measurements", "r²SCAN": -0.14, "RPBE": -0.13, "PBEsol": -0.12}, {"member": "Si", "note": "4f7/2 of surface W bonded to 10 W, and to Si of the species; its own record has a doubt; its sort is unchecked against measurements", "r²SCAN": -0.53, "RPBE": -0.49, "PBEsol": -0.48}, {"member": "Ti", "note": "4f7/2 of surface W bonded to 10 W, and to Cl and Ti of the species; its own record has a doubt; its sort is unchecked against measurements", "r²SCAN": -0.1, "RPBE": -0.09, "PBEsol": -0.08}], "agreement": {"margin": 0.1, "all methods": {"on_each_member's_sign": {"agree": 2, "disagree": 0, "too_close_to_tell": 1}, "on_each_pair's_order": {"agree": 2, "disagree": 0, "too_close_to_tell": 1}}, "RPBE against r²SCAN": {"on_each_member's_sign": {"agree": 2, "disagree": 0, "too_close_to_tell": 1}, "on_each_pair's_order": {"agree": 2, "disagree": 0, "too_close_to_tell": 1}, "mean_difference": 0.02, "mean_absolute_difference_as_percent_of_the_mean_size": 7.8, "mean_absolute_difference_in_changes_between_members_as_percent_of_their_mean_size": 7.0}, "PBEsol against r²SCAN": {"on_each_member's_sign": {"agree": 2, "disagree": 0, "too_close_to_tell": 1}, "on_each_pair's_order": {"agree": 2, "disagree": 0, "too_close_to_tell": 1}, "mean_difference": 0.03, "mean_absolute_difference_as_percent_of_the_mean_size": 11.7, "mean_absolute_difference_in_changes_between_members_as_percent_of_their_mean_size": 7.0}}}]}